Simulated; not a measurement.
{"material": "monolayer SnSe on TiTe₂", "family": "contacts to monolayer semiconductors", "design": {"channel": "SnSe", "contact": "TiTe2", "face": null}, "system": "monolayer SnSe on TiTe₂", "channel": "SnSe", "contact": "TiTe₂", "contact_structure": "1T", "contact_face": "(0001)", "method": "One unstrained sheet on a slab of the contact, relaxed in r²SCAN+rVV10 by our DFT code, with 0.1 eV of Gaussian smearing, from a structure that the learned potential PET-MAD had chosen and relaxed. The free sheet's HSE06 band edges, with spin–orbit shifts from r²SCAN in VASP, are placed by the electrostatic potential at the sheet's innermost atoms. The values are the cells' weighted mean.", "check_against_measurements": {"summary": "Against published spectra of 18 monolayers on clean conductors (such as those of Bruix et al.), hole barriers were 0.20 eV off (root mean square, and 0.64 at worst), and the change from one channel to another 0.13 eV off, while three monolayer transistors' electron barriers (Xing et al. and Liu et al.) were 0.16 to 0.63 eV under the calculated ones. The change from one contact to another is much less sure: in those spectra it was 0.23 eV off, no better than predicting no change (0.20), and in devices, mostly of thicker flakes that were calculated as one sheet, it was 0.34 eV off against 0.42, a gain that rests on one laboratory's series, with only 5 of 14 large calculated changes measured at half their size or more. One more measured contact gave no result, as its relaxation didn't settle. A later comparison, with one spectrum each of MoSSe, WSSe, PtTe₂, phosphorene, arsenene and PbI₂ (such as that of Sakano et al.), was worse: their hole barriers were 0.38 eV off (0.73 for phosphorene), and a change of channel 0.41 eV, against 0.73 for predicting none. Beyond those, only the dichalcogenides of Mo and W, PtSe₂, InSe and GaSe were compared. The other properties, the metallic compounds and most of the other contacts weren't.", "properties": {"electron barrier": {"bar": "missed, with an error of 0.23 eV in a change of contact in spectra, against 0.20 for predicting no change, though it met the bar in devices and, over all the spectra, for a change of channel", "least_change_taken_as_resolved": "0.45 eV"}, "hole barrier": {"bar": "missed, with an error of 0.23 eV in a change of contact in spectra, against 0.20 for predicting no change, though it met the bar in devices and, over all the spectra, for a change of channel", "least_change_taken_as_resolved": "0.45 eV"}}, "failed": {"a barrier's change between two contacts, against spectra": "an error in a change of 0.23 eV, against a bar of 0.40 and 0.20 for predicting no change, though it beat that against devices"}}, "limits": "This is an ideal, clean and static contact to an undoped sheet, unlike a metal that is evaporated straight onto one. The free sheet's edges are moved rigidly, which leaves out the contact's screening of the gap and the mixing of their states. Barriers read from transistors can be far lower. Only pure Fe, Co and Ni have spin, and no charge density wave is looked for, though a contact's free top layer can relax into one. The sheet can shift one thin slab's work function by up to about 0.3 eV.", "definitions": "The electron barrier is the sheet's conduction edge less the Fermi level, and the hole barrier the Fermi level less its valence edge. The spacing is between the two facing planes of atoms. The work of separation parts the two without letting either relax.", "free_sheet": {"structure": "puckered", "lattice_A": [4.163, 4.5], "ionisation_energy_eV": 4.752, "electron_affinity_eV": 3.206}, "values": {"electron_barrier_eV": 1.405, "hole_barrier_eV": 0.14, "work_function_of_slab_underside_eV": 5.026, "vacuum_level_change_on_adding_sheet_eV": -0.318, "rigid_work_of_separation_J_per_m2": 0.346, "spacing_between_outer_planes_A": 3.367}, "cells": [{"contact_thickness": "2 layers", "contact_strains": [0.0172, -0.0098], "area_A2": 149.88, "weight": 1, "values": {"electron_barrier_eV": 1.405, "hole_barrier_eV": 0.14, "work_function_of_slab_underside_eV": 5.026, "vacuum_level_change_on_adding_sheet_eV": -0.318, "rigid_work_of_separation_J_per_m2": 0.346, "spacing_between_outer_planes_A": 3.367}, "largest_force_eV_per_A": 0.038, "structure_from_learned_potential": {"cell_A": [[4.163, 9.0, 0.0], [-12.489, 9.0, 0.0], [0.0, 0.0, 30.406]], "symbols": ["Sn", "Sn", "Se", "Se", "Sn", "Sn", "Se", "Se", "Sn", "Sn", "Se", "Se", "Sn", "Sn", "Se", "Se", "Sn", "Sn", "Se", "Se", "Sn", "Sn", "Se", "Se", "Sn", "Sn", "Se", "Se", "Sn", "Sn", "Se", "Se", "Te", "Te", "Te", "Te", "Te", "Te", "Te", "Te", "Te", "Te", "Te", "Te", "Ti", "Ti", "Ti", "Ti", "Ti", "Ti", "Ti", "Ti", "Ti", "Ti", "Ti", "Ti", "Te", "Te", "Te", "Te", "Te", "Te", "Te", "Te", "Te", "Te", "Te", "Te", "Te", "Te", "Te", "Te", "Te", "Te", "Te", "Te", "Te", "Te", "Te", "Te", "Ti", "Ti", "Ti", "Ti", "Ti", "Ti", "Ti", "Ti", "Ti", "Ti", "Ti", "Ti", "Te", "Te", "Te", "Te", "Te", "Te", "Te", "Te", "Te", "Te", "Te", "Te"], "positions_A": [[-10.527, 17.981, 20.394], [-8.444, 20.25, 23.355], [-10.523, 18.381, 23.095], [-8.438, 20.595, 20.677], [-10.512, 22.486, 20.469], [-8.433, 24.764, 23.392], [-10.52, 22.894, 23.159], [-8.466, 25.117, 20.713], [-6.328, 13.503, 20.389], [-4.274, 15.818, 23.391], [-6.34, 13.92, 23.088], [-4.214, 16.146, 20.701], [-6.344, 17.988, 20.408], [-4.269, 20.312, 23.344], [-6.339, 18.402, 23.097], [-4.25, 20.646, 20.655], [-6.362, 22.499, 20.415], [-4.276, 24.779, 23.326], [-6.352, 22.887, 23.114], [-4.274, 25.117, 20.641], [-2.185, 9.048, 20.579], [-0.096, 11.287, 23.4], [-2.192, 9.414, 23.28], [-0.148, 11.631, 20.714], [-2.171, 13.565, 20.583], [-0.098, 15.812, 23.388], [-2.18, 13.927, 23.292], [-0.11, 16.147, 20.692], [-2.161, 18.049, 20.486], [-0.109, 20.325, 23.406], [-2.177, 18.43, 23.198], [-0.061, 20.647, 20.707], [0.673, 7.48, 17.102], [0.316, 3.735, 17.108], [-0.034, -0.022, 17.119], [-2.471, 9.711, 17.112], [-2.812, 5.973, 17.112], [-3.144, 2.224, 17.117], [-5.611, 11.955, 17.118], [-5.952, 8.203, 17.107], [-6.291, 4.459, 17.112], [-8.707, 14.214, 17.119], [-9.062, 10.461, 17.107], [-9.423, 6.713, 17.114], [-1.516, 7.72, 15.411], [-1.867, 3.982, 15.407], [1.955, 9.237, 15.401], [-4.66, 9.966, 15.415], [-4.993, 6.212, 15.413], [-1.166, 11.463, 15.426], [-7.788, 12.211, 15.398], [-8.142, 8.459, 15.402], [-4.323, 13.714, 15.418], [1.607, 5.48, 15.405], [-11.239, 10.724, 15.407], [-7.433, 15.967, 15.406], [-0.592, 5.746, 13.701], [-0.937, 1.998, 13.697], [2.877, 7.245, 13.697], [-3.721, 7.984, 13.715], [-4.068, 4.234, 13.712], [-0.249, 9.495, 13.708], [-6.844, 10.226, 13.706], [-7.193, 6.474, 13.714], [-3.372, 11.732, 13.724], [-9.968, 12.491, 13.697], [-10.321, 8.736, 13.699], [-6.499, 13.982, 13.704], [0.694, 7.5, 10.418], [0.347, 3.75, 10.418], [0.0, 0.0, 10.418], [-2.428, 9.75, 10.418], [-2.775, 6.0, 10.418], [-3.122, 2.25, 10.418], [-5.551, 12.001, 10.418], [-5.898, 8.25, 10.418], [-6.245, 4.5, 10.418], [-8.673, 14.251, 10.418], [-9.02, 10.501, 10.418], [-9.367, 6.75, 10.418], [-1.503, 7.75, 8.712], [-1.85, 4.0, 8.712], [1.966, 9.25, 8.712], [-4.626, 10.001, 8.712], [-4.973, 6.25, 8.712], [-1.156, 11.501, 8.712], [-7.748, 12.251, 8.712], [-8.095, 8.5, 8.712], [-4.279, 13.751, 8.712], [1.619, 5.5, 8.712], [-11.217, 10.751, 8.712], [-7.401, 16.001, 8.712], [-0.578, 5.75, 7.0], [-0.925, 2.0, 7.0], [2.891, 7.25, 7.0], [-3.701, 8.0, 7.0], [-4.048, 4.25, 7.0], [-0.231, 9.5, 7.0], [-6.823, 10.251, 7.0], [-7.17, 6.5, 7.0], [-3.354, 11.751, 7.0], [-9.945, 12.501, 7.0], [-10.292, 8.75, 7.0], [-6.476, 14.001, 7.0]]}, "structure_after_dft": {"cell_A": [[4.163, 9.0, 0.0], [-12.489, 9.0, 0.0], [0.0, 0.0, 30.406]], "symbols": ["Sn", "Sn", "Se", "Se", "Sn", "Sn", "Se", "Se", "Sn", "Sn", "Se", "Se", "Sn", "Sn", "Se", "Se", "Sn", "Sn", "Se", "Se", "Sn", "Sn", "Se", "Se", "Sn", "Sn", "Se", "Se", "Sn", "Sn", "Se", "Se", "Te", "Te", "Te", "Te", "Te", "Te", "Te", "Te", "Te", "Te", "Te", "Te", "Ti", "Ti", "Ti", "Ti", "Ti", "Ti", "Ti", "Ti", "Ti", "Ti", "Ti", "Ti", "Te", "Te", "Te", "Te", "Te", "Te", "Te", "Te", "Te", "Te", "Te", "Te", "Te", "Te", "Te", "Te", "Te", "Te", "Te", "Te", "Te", "Te", "Te", "Te", "Ti", "Ti", "Ti", "Ti", "Ti", "Ti", "Ti", "Ti", "Ti", "Ti", "Ti", "Ti", "Te", "Te", "Te", "Te", "Te", "Te", "Te", "Te", "Te", "Te", "Te", "Te"], "positions_A": [[-10.542, 18.005, 20.405], [-8.435, 20.237, 23.336], [-10.524, 18.374, 23.096], [-8.436, 20.59, 20.665], [-10.516, 22.483, 20.458], [-8.433, 24.748, 23.389], [-10.522, 22.884, 23.14], [-8.464, 25.112, 20.719], [-6.333, 13.518, 20.36], [-4.274, 15.803, 23.374], [-6.336, 13.92, 23.048], [-4.211, 16.157, 20.69], [-6.345, 17.992, 20.367], [-4.271, 20.293, 23.335], [-6.333, 18.401, 23.049], [-4.256, 20.668, 20.653], [-6.372, 22.519, 20.412], [-4.272, 24.77, 23.303], [-6.351, 22.89, 23.101], [-4.28, 25.129, 20.624], [-2.182, 9.037, 20.573], [-0.094, 11.268, 23.396], [-2.196, 9.412, 23.259], [-0.147, 11.635, 20.715], [-2.171, 13.581, 20.581], [-0.092, 15.79, 23.366], [-2.182, 13.92, 23.279], [-0.112, 16.152, 20.674], [-2.169, 18.073, 20.472], [-0.106, 20.315, 23.37], [-2.176, 18.427, 23.169], [-0.058, 20.656, 20.675], [0.678, 7.47, 17.07], [0.313, 3.732, 17.07], [-0.042, -0.021, 17.086], [-2.465, 9.71, 17.085], [-2.804, 5.964, 17.085], [-3.135, 2.213, 17.083], [-5.614, 11.948, 17.102], [-5.949, 8.194, 17.085], [-6.285, 4.452, 17.083], [-8.714, 14.213, 17.094], [-9.068, 10.456, 17.094], [-9.428, 6.706, 17.105], [-1.534, 7.728, 15.389], [-1.88, 3.984, 15.371], [1.942, 9.237, 15.36], [-4.668, 9.959, 15.398], [-5.002, 6.207, 15.389], [-1.182, 11.466, 15.395], [-7.79, 12.224, 15.389], [-8.14, 8.464, 15.395], [-4.326, 13.711, 15.407], [1.596, 5.486, 15.366], [-11.243, 10.73, 15.384], [-7.434, 15.979, 15.393], [-0.593, 5.74, 13.691], [-0.933, 1.99, 13.687], [2.885, 7.236, 13.688], [-3.725, 7.975, 13.709], [-4.07, 4.224, 13.698], [-0.251, 9.484, 13.695], [-6.847, 10.22, 13.711], [-7.198, 6.469, 13.718], [-3.381, 11.725, 13.722], [-9.959, 12.48, 13.693], [-10.314, 8.726, 13.702], [-6.499, 13.974, 13.709], [0.694, 7.5, 10.429], [0.347, 3.75, 10.429], [0.0, 0.0, 10.429], [-2.428, 9.75, 10.429], [-2.775, 6.0, 10.429], [-3.122, 2.25, 10.429], [-5.551, 12.001, 10.429], [-5.898, 8.25, 10.429], [-6.245, 4.5, 10.429], [-8.673, 14.251, 10.429], [-9.02, 10.501, 10.429], [-9.367, 6.75, 10.429], [-1.503, 7.75, 8.742], [-1.85, 4.0, 8.742], [1.966, 9.25, 8.742], [-4.626, 10.001, 8.742], [-4.973, 6.25, 8.742], [-1.156, 11.501, 8.742], [-7.748, 12.251, 8.742], [-8.095, 8.5, 8.742], [-4.279, 13.751, 8.742], [1.619, 5.5, 8.742], [-11.217, 10.751, 8.742], [-7.401, 16.001, 8.742], [-0.578, 5.75, 7.04], [-0.925, 2.0, 7.04], [2.891, 7.25, 7.04], [-3.701, 8.0, 7.04], [-4.048, 4.25, 7.04], [-0.231, 9.5, 7.04], [-6.823, 10.251, 7.04], [-7.17, 6.5, 7.04], [-3.354, 11.751, 7.04], [-9.945, 12.501, 7.04], [-10.292, 8.75, 7.04], [-6.476, 14.001, 7.04]]}}], "notes_on_the_results": {"notes": ["in the slab's own method the sheet's valence edge lies at −0.04 eV from the Fermi level, so with 0.1 eV of smearing holes enter that band and hold the Fermi level there; the hole barrier uses HSE06's edge with its spin–orbit shift, which lies at −0.10 eV from that one"]}, "run_times": ["starting structure from the learned potential PET-MAD (104 atoms): 39 s on 16 vCPUs (AMD EPYC).", "r²SCAN+rVV10 relaxation in our DFT code (104 atoms): 1,622 s on 60 vCPUs (Intel Xeon).", "r²SCAN+rVV10 single point in our DFT code (104 atoms): 189 s on 60 vCPUs (AMD EPYC).", "r²SCAN+rVV10 single points on the whole and its two parts in our DFT code (104 atoms): 278 s on 60 vCPUs (AMD EPYC)."]}